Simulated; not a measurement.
{"formula": "GeSb4Te7", "space_group": "P-3m1", "property": "core-level binding energy in X-ray photoemission", "of": {"line": "Te 3d5/2"}, "method": {"name": "HSE06 without the valence electrons' spin–orbit coupling, with a core electron taken out of one atom in a supercell of 108 atoms, and the valence electrons relaxed (ΔSCF)", "program": "dft", "known_error": "In our tests without moments, this calculation in HSE06 put 15 measured lines of elements past Ti too low by 0.4 to 2.8 eV, so only differences between one element's crystals should be set against measurements."}, "notes": ["The hole leaves the supercell charged. The DFT code adds 0.02 eV for its periodic images, with the electrons' permittivity of 28.5 to 48.5 that it gives in r²SCAN.", "Counted from the valence band's top, an energy tells as much of that top as of the atom's charge, and a spectrum that is counted from the Fermi level would lie higher.", "If the valence band's top is mainly of the p states of Te, spin–orbit coupling would raise it, and the energy with it, by tenths of an eV.", "The sites of Te are numbered as the structure lists them, and a value without a site is the mean over its atoms.", "The energies are the calculation's own, with no measured line to set their scale. In the supercell, the DFT code's search for a lower state of the electrons was off. Satellites, vibrations and surfaces are left out.", "The remaining notes are on the crystal's structure and ground state.", "Without spin–orbit coupling, a narrow gap in r²SCAN+rVV10 of a compound of Sb, Te, Hg or Tl can be too wide as well as too narrow.", "With spin–orbit coupling a gap in r²SCAN+rVV10 is usually too narrow, so it needn't be nearer the real one than the gap without."], "values": {"binding_energy_from_the_valence_band_top_eV": 569.53, "binding_energy_from_the_valence_band_top_by_site_eV": {"Te1": 569.47, "Te2": 569.59, "Te3": 569.54, "Te4": 569.48}, "counted_from": "the valence band's top"}, "structure": {"cell": {"a": 4.27, "c": 24.055}, "sites": [["Ge", "1a", 0, 0, 0], ["Sb", "2d", "1/3", "2/3", 0.1528], ["Sb", "2d", "1/3", "2/3", 0.4176], ["Te", "1b", 0, 0, 0.5], ["Te", "2c", 0, 0, 0.2234], ["Te", "2d", "1/3", "2/3", 0.6533], ["Te", "2d", "1/3", "2/3", 0.9304]], "relaxed_in": "r²SCAN+rVV10", "starting_structure": "a calculated one from the Materials Project"}, "ground_state": {"method": "r²SCAN+rVV10", "program": "dft", "energy_above_hull_meV_per_atom": 2, "magnetic_order": "none"}, "notes_on_the_results": {"notes": ["The same calculation in plain r²SCAN gives a mean of 572.33 eV. Part of that difference is the core's own, and alike in all of the element's crystals.", "The energies include +0.11 eV, by which a finer search of the k-points moves their zero in the ground state's own functional."]}, "run_times": {"this_property": ["HSE06 single point (12 atoms, 36 k-points): 26 s on 16 vCPUs (AMD EPYC).", "r²SCAN DFPT permittivity and Born charges with their ground state (12 atoms, 144 k-points, 441-point k-mesh for the density and further k-points of its own for the field's response): 2.0 min on 16 vCPUs (AMD EPYC).", "pydefect, image-charge correction: 2 s on 4 vCPUs (AMD EPYC).", "HSE06 ΔSCF core-level binding energy from a ground state and a spin-polarised core-hole run, 4 runs (108 atoms, 4 k-points): 2.4 to 4.4 h each on 32 vCPUs, summing to 15 h.", "r²SCAN+rVV10 single point (12 atoms, 36 k-points): 9 s on 4 vCPUs (AMD EPYC).", "r²SCAN single point (12 atoms, 36 k-points): 10 s on 4 vCPUs (AMD EPYC).", "r²SCAN ΔSCF core-level binding energy from a ground state and a spin-polarised core-hole run, 4 runs (108 atoms, 4 k-points): 5.2 to 6.4 min each on 16 vCPUs (AMD EPYC), summing to 23 min.", "Together these used 482 vCPU-hours."]}}